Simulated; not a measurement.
{"formula": "Sn5Se7", "space_group": "C2/m", "property": "vacancy", "of": {"defect": "Sn vacancy", "site": ["Sn", "4i", 0.3349, 0, 0.1815], "charge": 0}, "method": {"name": "r²SCAN+rVV10 supercell, relaxed in a fixed cell", "program": "dft", "known_error": "In 25 pure metals the vacancy's energy was 0.3 eV from the measured one on average and up to 1.1 eV off; no alloy or metallic compound was checked, and of magnetic compounds only two oxides, whose O vacancies were 0.3 and 0.9 eV too high."}, "notes": ["It is in a supercell of 60 atoms that repeats every 12.0 Å.", "Its cell was run without spin, so no moment was looked for.", "In the compound the chemical potential of Sn is at most its element's, and wherever it is lower, the vacancy costs less by as much.", "An element's sites are numbered in the order in which the structure lists them.", "The values leave out spin–orbit coupling."], "values": {"formation_energy_with_its_atom_put_in_its_element_eV": 1.09, "the_same_with_no_atom_moved_eV": 1.53, "element_as": "grey Sn (space group Fd-3m)", "change_of_net_moment_muB": null}, "structure": {"cell": {"a": 13.222, "b": 4.012, "c": 12.471, "beta": 104.15}, "sites": [["Sn", "2a", 0, 0, 0], ["Sn", "4i", 0.1245, 0, 0.4388], ["Sn", "4i", 0.3349, 0, 0.1815], ["Se", "2d", 0, 0.5, 0.5], ["Se", "4i", 0.0131, 0, 0.7879], ["Se", "4i", 0.2697, 0, 0.6378], ["Se", "4i", 0.3523, 0, 0.9609]], "relaxed_in": "r²SCAN+rVV10", "starting_structure": "a calculated one from the Alexandria database"}, "ground_state": {"method": "r²SCAN+rVV10", "program": "dft", "energy_above_hull_meV_per_atom": 28, "magnetic_order": "none"}, "notes_on_the_results": {"notes": ["Of the sites that DFT relaxed, the cheapest is Sn3.", "Relaxing moves the nearest atoms: 5 Se by between 0.21 Å inwards and 0.05 Å outwards.", "One Se lies 7.3 Å away, about as far as the supercell reaches, yet its bond to one Sn, which is 4.8 Å from the defect, goes from 2.74 to 2.86 Å. So the distortion may be that of the defect and its copies together, and a lone one's may differ. A learned potential (PET-OMat) gave DFT its first guesses, and found no other low minimum by pushing the atoms around this vacancy. Also relaxed: Sn2 from its first guess, 0.26 eV higher (its largest move is Sn's 0.24 Å); Sn1 from its first guess, 0.37 eV higher (its largest move is Sn's 0.32 Å); Sn2 from a pushed guess, 1.05 eV higher (its largest move is Se's 0.86 Å and its shortest new contact is Se–Se at 2.41 Å); Sn1 from a pushed guess, 1.25 eV higher. That comparison is only on the relaxation's coarser k-points."]}, "run_times": {"this_property": ["The learned potential PET-OMat, relaxations of a supercell with a vacancy (59 atoms, 3 defect positions): 83 s on 16 vCPUs (AMD EPYC).", "r²SCAN+rVV10 relaxation in a fixed cell, 7 runs (12 k-points): from 42 s (59 atoms, 7 steps) to 2.0 min (60 atoms, 6 steps) on 16 vCPUs, summing to 9.5 min.", "r²SCAN+rVV10 single point, 5 runs: from 30 s (59 atoms, 12 k-points) to 2.7 min (59 atoms, 96 k-points) on 16 vCPUs (AMD EPYC), summing to 5.5 min.", "r²SCAN+rVV10 single point (12 atoms, 60 k-points): 13 s on 4 vCPUs (AMD EPYC).", "Together these used 4.4 vCPU-hours.", "Its runs, timed or not, include those on the perfect crystal, but not any shared ones behind its element's energy."]}}